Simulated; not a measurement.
{"formula": "BaRu4Sb12", "space_group": "Im-3", "property": "electron–phonon coupling and superconductivity", "method": {"name": "An attempt at harmonic phonons and their coupling to the electrons by linear response in r²SCAN, without spin–orbit coupling, and then at the isotropic Eliashberg equations, with an assumed μ* of 0.13, the conventional value (arXiv:cond-mat/9604124), which we take at the phonons' root mean square energy", "program": "dft"}, "notes": ["The DFT code relaxed the crystal again in r²SCAN, where its volume is the same. Linear response gave its harmonic phonons and their coupling to the electrons, on a mesh that stands for a supercell 16 Å wide. The electrons' smearing of 0.4 eV, with which the phonons were calculated, can hide a weak charge-density wave. For the sums over the Fermi surface, the phonons and their coupling were interpolated onto a much denser mesh."], "caution": "Some of these results are doubtful; see the notes after them.", "values": {"electron_phonon_coupling_lambda": null, "superconducting_temperature_K": null}, "structure": {"cell": {"a": 9.378}, "sites": [["Ba", "2a", 0, 0, 0], ["Ru", "8c", 0.25, 0.25, 0.25], ["Sb", "24g", 0, 0.1596, 0.3444]], "relaxed_in": "r²SCAN", "starting_structure": "a calculated one from the Materials Project"}, "ground_state": {"method": "r²SCAN", "program": "dft", "energy_above_hull_meV_per_atom": 0, "magnetic_order": "none"}, "notes_on_the_results": {"notes": ["No value is given. Its Fermi surface has features that are too fine for the mesh. There were 2 runs, in which the phonons' mesh, the k-points and the Fermi surface's mesh stood for supercells of the following widths. At 16, 32 and 81 Å, the Fermi surface wasn't well resolved, and λ was 0.18. At 16, 32 and 114 Å, the same happened. No larger mesh was tried, by our limits on a calculation's memory and time.", "The run's numbers follow all the same. They may be far off.", "Coupling: λ = 0.18, with 0.23 states per eV per atom at r²SCAN's Fermi level. The density of states is averaged over much less than 0.1 eV, and a mean over that range differs from it. The phonons that couple have a logarithmic mean of 15.0 meV and a root mean square of 17.0 meV, so λ⟨ω²⟩ = 51 meV². That product goes inversely as the mass of the atoms that move, so it weighs light atoms most, and compares the strength of scattering only between crystals of like masses. The highest phonon is 26.9 meV.", "Phonons under 15.8 meV give half of λ. By wavevector, the 34% of the zone that couples most strongly gives half. The three lowest of the 51 branches give 8%. By the atoms that move, Ba gives 0.01, Ru gives 0.03 and Sb gives 0.13.", "Transition: the isotropic Eliashberg equations give none down to 0.1 K with an assumed repulsion of μ* = 0.13, or even 0.10.", "The coupling makes the electrons 1 + λ = 1.18 times as heavy, and with that their heat capacity over the temperature is γ = 10.84 mJ/(mol K²) per formula unit. The bands alone give a plasma energy of E = 1.6 eV and a Fermi speed of v = 0.31 × 10⁶ m/s, in the mean over directions. With no isotropic transition, no gap, penetration depth or coherence length is given.", "With an eighth of the points on the mesh for the Fermi surface, λ comes out within 1%. The density of states on the mesh for the Fermi surface is 12% below the converged one, so λ is probably about as much too low. The figure that is given for the states at the Fermi level is the converged one, and not the mesh's. These numbers are from the run at 16, 32 and 114 Å.", "The remaining notes are on the crystal's structure and ground state.", "The ground state's Fermi level lies about 1.1 eV below a gap of about 0.5 eV, with 2 holes between them for every 17 atoms."], "on_the_method": {"known_error": "In our tests on 39 superconductors it gave 0.3 to 5.5 times the measured transition temperature, and typically 1.3 times, on 20 its λ was typically 1.5 times the value inferred from experiment, and a few metals that hardly superconduct, or don't, got transitions of up to 12 K. Those runs had passed the checks that this one failed."}}, "run_times": {"this_property": ["r²SCAN single point, 2 runs (17 atoms): 11 s (3×3×3 k-mesh) and 37 s (6×6×6 k-mesh) on 4 vCPUs (Intel Xeon).", "r²SCAN relaxation (17 atoms, 5×5×5 k-mesh, 2 steps): 9 s on 16 vCPUs (Intel Xeon).", "r²SCAN DFPT electron–phonon coupling with its ground state, Boltzmann resistivity and Eliashberg equations, 2 runs (17 atoms, 4×4×4 k-mesh, 2×2×2 q-mesh): 14 min (10×10×10 fine k- and q-mesh) and 15 min (14×14×14 fine k- and q-mesh) on 60 vCPUs (Intel Xeon).", "Together these used 29 vCPU-hours."]}}